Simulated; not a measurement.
{"formula": "V5MoRh2", "space_group": "Amm2", "property": "magnetic ground state among collinear orders", "method": {"name": "r²SCAN", "program": "dft", "known_error": "On metals of V to Ni other than oxides and halides in our tests, it told rightly whether a magnet has a net moment or is an antiferromagnet in 82 of 96, made strong magnets' net moments 14% too large on average, and gave moments to 13 of 22 that have no magnetic order. Its competing phases and elements may have used any of our builds. Put on one zero, their energies agreed within 0.13 meV per atom in nine of ten, but about one magnetic run in fifty ended in another state."}, "notes": ["The moments are spins alone, and a site's is that within a sphere whose radius is about 0.4 of its atom's shortest bond.", "A label such as V1 counts that element's sites, in the structure's order.", "The polarisation is averaged over about 0.1 eV.", "Moments that are too large can reverse the polarisation's sign, as they do in iron.", "In our tests r²SCAN made most magnetic metals' net moments too large, a few by over half. A weak moment can be several times too large, and even a large one may not be real."], "caution": "Some of these results are doubtful; see the notes after them.", "structure": {"cell": {"a": 4.209, "b": 6.051, "c": 8.535}, "sites": [["V", "2a", 0, 0, 0], ["V", "4d", 0, 0.242, 0.2516], ["V", "4e", 0.5, 0.2393, 0.0044], ["Mo", "2b", 0.5, 0, 0.2569], ["Rh", "2a", 0, 0, 0.5116], ["Rh", "2b", 0.5, 0, 0.7484]], "relaxed_in": "r²SCAN", "starting_structure": "a calculated one from the Open Quantum Materials Database"}, "values": {"magnetic_order": "ferrimagnetic", "kind_of_order_is_decided_in_this_method": false, "net_moment_μB_per_formula_unit": 0.92, "magnetisation_T": 0.098, "site_moments_μB": {"V1": -0.66, "V2": 0.44, "V3": 0.44, "Mo": -0.23, "Rh2": 0.05}, "spin_polarisation_at_fermi_level_percent": 65, "list_of_orders": [{"order": "the ground state's order (spins opposed in all of the V1–V3 pairs at 2.55 Å, all of the V1–V2 pairs at 2.63 Å and none of the V3–V3 pairs at 4.21 Å)", "energy_meV_per_magnetic_atom": 0}, {"order": "spins opposed in all of the V1–V3 pairs at 2.55 Å, none of the V1–V2 pairs at 2.63 Å and none of the V3–V3 pairs at 4.21 Å (0.3 μB on V)", "energy_meV_per_magnetic_atom": 4.2}, {"order": "spins opposed in all of the V3–V3 pairs at 4.21 Å (0.2 μB on only 2/5 of the V)", "energy_meV_per_magnetic_atom": 5.4}]}, "ground_state": {"method": "r²SCAN", "program": "dft", "energy_above_hull_meV_per_atom": 48}, "notes_on_the_results": {"notes": ["By their coarse meshes of k-points, the list's energies can be several meV off.", "The magnetic order is undecided, since the lowest states are too close to rank with confidence. One of them has opposed spins and no net moment, and the values are for another. Spins are opposed in all of the V1–V3 pairs at 2.55 Å and in all of the V1–V2 pairs at 2.60 Å. DFT often gives a metal weak moments that the real one lacks, so this one's may not be real.", "This is the lowest state found from 22 collinear starts. The list's distances and energies, per V, are from rougher runs with fewer k-points, on the structure relaxed from parallel spins. Some spins of a parallel start turned over by themselves, so there is no relaxed parallel state to compare with. The list leaves out the state without moments, which lies at +5.4."]}}